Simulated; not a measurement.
{"step": "SiHI3* → SiI3* + H*", "face": "δ-Ni₂Si(100)", "about": "Part of a network of reactions for the thermal atomic layer deposition of Ni2Si on itself. The slab was cut from the crystal at rev-vdW-DF2's lattice (a = 5.016, b = 3.715, c = 7.040 Å), and is 6.9 Å thick, with its lowest 44% of atoms held and Ni outermost. In rev-vdW-DF2 it had the lowest surface energy, by only 1 to 3%, of 57 endings of 9 low-index faces that aren't polar, each in its smallest cell, at chemical potentials midway between those of the film's equilibria with its two neighbouring solids. In rev-vdW-DF2's tests of this slab with Cl, CO and an adatom, a finer k-mesh than the energies' moved an energy of adsorption by up to 0.007 eV (0.5%), a wider cell (where the site was the same) by 0.009 eV (0.7%), and more held layers by 0.07 eV (5.0%), where the percentages are of those energies' mean size. The film is taken to be this form of the crystal, though it may grow in another, or be amorphous.", "method": "Plane-wave PAW DFT in our DFT code. rev-vdW-DF2 made the structures and vibrations, from starts that learned potentials proposed, and r²SCAN+rVV10, optB88-vdW and RPBE are single points on those structures. optB88-vdW is close kin to rev-vdW-DF2, so their agreement shows little, and RPBE has no dispersion, so it binds large fragments too weakly. A star marks what is adsorbed. Each fragment is alone in its cell on a clean face, where a film that grows is crowded and rough. Energies are electronic, with no zero-point energy unless they say so. The slab is Ni48Si24, with its lowest 32 atoms held, in a cell of 1.05 nm² by 25 Å, with a dipole correction. Its k-mesh is 2×2 shifted for structures and 3×3 for energies, which are extrapolated from a Gaussian smearing of 0.2 eV. Each energy had a search for lower electronic states. rev-vdW-DF2's also tested for a magnet, and the other methods have spin only where it found one. Wavenumbers are with the slab held still, so by the reduced mass the stretch of a bond to one of its atoms is too low, by up to about half where that atom is much the lighter. Reactants and products are each at their lowest found, and apart, from runs that aren't among those timed here. For a metal complex that any cycle doses, a whole silane, H2, O2, O3 and N2O, that is only among the forms in which it lands from the gas. Free molecules and solids were relaxed in rev-vdW-DF2 too, in cells and meshes of their own, and each method has one cutoff for them and the slab. Atoms count as bonded within 1.22 times the sum of their covalent radii plus 0.1 Å, and hollows of different stacking aren't told apart.", "search": "The learned potential PET-MAD began 18 scans and 40 guesses with the bonds half made, and refined the lowest, which it also tried at 24 other places. Another learned potential climbed from 32 copies of the lowest tops. DFT tried 2 of the lowest paths, and a lower one may exist. Moves between sites and conformers are taken to be faster than the step. One calculator jumped between all these structures, which is the likely cause of any warning on its trajectory's energy.", "known_errors": ["Against 15 barriers of small molecules on Ru, Rh, Ir and NiAl, derived from measurements (three are those of functionals that match molecular beams, one of them RPBE), the mean absolute error was 0.41 eV (46% of the mean size) in rev-vdW-DF2, 0.50 (55%) in r²SCAN+rVV10, 0.35 (39%) in optB88-vdW and 0.16 (18%) in RPBE. On average rev-vdW-DF2 put the 7 from the gas 0.56 eV (77%) too low, the 5 splittings on the surface 0.29 eV (31%) too low and the 3 recombinations 0.28 eV (22%) too high. In rev-vdW-DF2, 29 differences between them of over 0.2 eV (0.87 on average) were 58% off, and 86% had the right sign. So rev-vdW-DF2 missed our pass mark (0.2 eV and 25%, with differences under 50% off and 85% right in sign). RPBE met it. Trends between faces are barely tested. No measured case had a halogen, a precursor or a large ligand, or was on Mo or a silicide.", "A random 162 steps were searched again on PET-MAD alone, about three times as hard and from another seed. In rev-vdW-DF2 its top was over 0.1 eV lower (about 14% of a typical barrier) in 24, and that much higher in 11. Only 10 of the lower ones were converged saddles that lead to the products, and those were at most 0.5 eV lower.", "As a test of the program alone, VASP made r²SCAN+rVV10 single points on the same structures for 1099 steps of smaller fragments without spin. Its barriers differed from our DFT code's by a mean 0.004 eV (0.6% of their mean size), and by at most 0.03."], "outcome": "The top is a saddle that was converged on DFT's forces, with a negative curvature along its mode. DFT relaxations from its two sides gave the structures before and after it. Those could stop at 0.05 eV/Å, so either may be a shelf and no true minimum.", "top_above_the_reactants_eV": {"rev-vdW-DF2": 0.02, "r²SCAN+rVV10": 0.02, "optB88-vdW": 0.02, "RPBE": 0.01, "range": "0.01 eV, of values near zero (0.00 eV without RPBE)"}, "top_above_the_free_molecule_eV": {"rev-vdW-DF2": -2.41, "r²SCAN+rVV10": -2.59, "optB88-vdW": -2.31, "RPBE": -1.09, "range": "1.50 eV, 71% of their mean size (0.28 eV without RPBE)", "signs": "agree"}, "reaction_energy_eV": {"rev-vdW-DF2": -0.66, "r²SCAN+rVV10": -0.73, "optB88-vdW": -0.6, "RPBE": -0.62, "range": "0.13 eV, 20% of their mean size (0.13 eV without RPBE)", "signs": "agree"}, "rates": {"about": "By transition-state theory, at kT/h over the highest in free energy of the top and the two sides, with no tunnelling, diffusion or count of equivalent paths. Where two fragments meet, a constant is per site, and is to be multiplied by both coverages. The adsorbate's atoms vibrate harmonically on a rigid slab, with imaginary modes and those under 50 cm⁻¹ raised to that, which understates the entropy of what is loosely bound.", "°C": [200, 300, 400], "forward": {"rev-vdW-DF2_zero_point_change_to_the_top_eV": -0.03, "rev-vdW-DF2_prefactor_over_the_top_at_300_°C_per_s": "8.4e+12", "log10_rate_constant_per_s": {"rev-vdW-DF2": [13.0, 13.0, 13.0], "r²SCAN+rVV10": [12.9, 12.9, 13.0], "optB88-vdW": [12.9, 13.0, 13.0], "RPBE": [13.0, 13.1, 13.1], "range": [0.1, 0.2, 0.1], "range_without_RPBE": [0.1, 0.1, 0.0]}}, "backward": {"rev-vdW-DF2_zero_point_change_to_the_top_eV": -0.02, "rev-vdW-DF2_prefactor_over_the_top_at_300_°C_per_s": "9.8e+12", "log10_rate_constant_per_s": {"rev-vdW-DF2": [6.0, 7.3, 8.2], "r²SCAN+rVV10": [5.1, 6.5, 7.5], "optB88-vdW": [6.5, 7.7, 8.5], "RPBE": [6.4, 7.6, 8.5], "range": [1.4, 1.2, 1.0], "range_without_RPBE": [1.4, 1.2, 1.0]}}, "from_the_gas": {"about": "Of an ideal gas that is trapped at every collision, and then either leaves or takes this step, on 15 sites a nm².", "collisions_per_site_and_s_at_10_Pa": [4000.0, 3600.0, 3300.0], "log10_chance_per_collision": {"rev-vdW-DF2": [0.0, 0.0, 0.0], "r²SCAN+rVV10": [0.0, 0.0, 0.0], "optB88-vdW": [0.0, 0.0, 0.0], "RPBE": [0.0, 0.0, 0.0], "range": [0.0, 0.0, 0.0], "range_without_RPBE": [0.0, 0.0, 0.0]}}}, "in_rev-vdW-DF2": {"apart": {"SiHI3*": "I to 2 Ni; Si to 1 Ni; H to 1 Ni; I to 1 Ni", "H*": "H to 2 Ni", "SiI3*": "I to 1 Ni; Si to 2 Ni; I to 2 Ni"}, "along_the_path": {"before": {"eV_against_the_top_on_the_structures_mesh": -0.01, "parting_Si2–H3_Å": 1.9, "bonded": "Si to 1 Ni; H to 1 Ni; I to 2 Ni; I to 1 Ni"}, "top": {"eV_against_the_top_on_the_structures_mesh": 0.0, "parting_Si2–H3_Å": 2.07, "bonded": "Si to 1 Ni; H to 1 Ni; I to 2 Ni; I to 1 Ni"}, "after": {"eV_against_the_top_on_the_structures_mesh": -0.2, "parting_Si2–H3_Å": 2.77, "bonded": "Si to 2 Ni; H to 1 Ni and 1 Si; I to 2 Ni; I to 1 Ni and 1 Si"}}, "at_the_top": {"bonds_to_the_slab_Å": {"Si2–Ni(s)": [2.16], "H3–Ni(s)": [1.49], "I4–Ni(s)": [2.56, 2.63], "I5–Ni(s)": [2.68]}, "own_bonds_Å": {"I1–Si2": 2.51, "Si2–I4": 2.77, "Si2–I5": 2.61}, "bader_charge_e": -0.04, "bader_charges_e": {"I1": -0.42, "Si2": 1.04, "H3": -0.15, "I4": -0.21, "I5": -0.3}, "work_function_eV": {"clean": 4.95, "with_it": 4.87}, "d_band_centre_of_the_bonded_atoms_when_clean_eV": -1.48, "largest_move_of_a_slab_atom_Å": 0.38, "wavenumbers_cm-1": "177i 23 31 35 55 70 75 78 100 112 215 275 334 382 1879", "structure_Å": "I1 0.00 0.00 4.21; Si2 0.64 0.83 1.93; H3 0.56 -1.14 1.32; I4 -0.81 3.19 2.05; I5 3.00 1.87 2.26; Ni(s) 0.54 -0.30 0.09; Ni(s) -0.34 4.09 -0.39; Ni(s) -2.11 2.28 0.04; Ni(s) 2.32 1.58 -0.31"}}, "doubts": ["Some of these results are doubtful; see the notes after them."], "notes_on_the_results": {"doubts": ["On PET-MAD the molecule broke as it landed in 43 of 112 tries, so it probably also has a faster way to split than this one."]}, "run_times": ["a search for a fragment's poses with the learned potential PET-MAD (77 atoms): 835 s on 16 vCPUs (AMD EPYC).", "a search for a step's saddles with the learned potential PET-MAD (77 atoms): 494 s on 16 vCPUs (Intel Xeon).", "rev-vdW-DF2 search for a saddle and its ends in our DFT code, with the learned potential PET-MAD choosing the steps (77 atoms): 1,058 s on 16 vCPUs (AMD EPYC).", "rev-vdW-DF2 relaxation of a slab in our DFT code (72 atoms): 23 s on 16 vCPUs (AMD EPYC).", "rev-vdW-DF2 single point on a slab in our DFT code, with a search for lower electronic states, 3 runs (72 to 77 atoms): 17 to 283 s each on 16 vCPUs (AMD EPYC, Intel Xeon).", "r²SCAN+rVV10 single point on a slab in our DFT code, with a search for lower electronic states, 2 runs (72 to 77 atoms): 100 to 128 s each on 16 vCPUs (AMD EPYC).", "optB88-vdW single point on a slab in our DFT code, with a search for lower electronic states, 2 runs (72 to 77 atoms): 37 to 49 s each on 16 vCPUs (AMD EPYC).", "RPBE single point on a slab in our DFT code, with a search for lower electronic states, 2 runs (72 to 77 atoms): 30 to 61 s each on 16 vCPUs (AMD EPYC, Intel Xeon).", "searches for saddles and their ends with a learned potential, and not DFT (77 atoms): 7 s on one shared H100.", "rev-vdW-DF2 force constants of an adsorbate by finite differences in our DFT code (77 atoms): 495 s on 16 vCPUs (Intel Xeon)."]}